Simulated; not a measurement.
{"formula": "Mg2Te3O8", "space_group": "C2/c", "property": "Bader charges", "method": {"name": "r²SCAN, with Bader's analysis of the density", "program": "our DFT code", "known_error": "In our tests on over 100 crystals, our DFT code's and VASP's mean charges of an element differed by 0.01 e in the median, and by about 0.3 e at most, in perchlorates, where our DFT code's match a calculation with all the electrons."}, "notes": ["Sites are numbered by element in the order of the structure's list, and are given only where an element's atoms differ by 0.05 e or more.", "A Bader charge is not an oxidation state: in a salt it's usually smaller, and in an alloy it also counts how the atoms share the space.", "Our own script averages the atoms' charges, and gives any maximum of the density on a bond between two like atoms of a non-metal or metalloid to those atoms.", "The values leave out spin–orbit coupling.", "The remaining notes are on the crystal's structure and ground state.", "The gap in r²SCAN is typically 20 to 30% too narrow, by our tests."], "structure": {"cell": {"a": 12.641, "b": 5.231, "c": 11.616, "beta": 98.53}, "sites": [["Mg", "8f", 0.2322, 0.1918, 0.3527], ["Te", "4e", 0, 0.8406, 0.25], ["Te", "8f", 0.1366, 0.1881, 0.0567], ["O", "8f", 0.0804, 0.0661, 0.3528], ["O", "8f", 0.1143, 0.1334, 0.6361], ["O", "8f", 0.2005, 0.3545, 0.1926], ["O", "8f", 0.2369, 0.4916, 0.9733]], "relaxed_in": "r²SCAN", "starting_structure": "a calculated one from the Materials Project"}, "values": {"mean_charges_e": {"Mg": 1.77, "Te": 2.37, "O": -1.33}, "charges_of_unlike_sites_e": {"O1": -1.31, "O2": -1.31, "O3": -1.38, "O4": -1.33}, "mean_basin_volumes_Å3": {"Mg": 4.8, "Te": 19.8, "O": 15.1}}, "ground_state": {"method": "r²SCAN", "program": "our DFT code", "energy_above_hull_meV_per_atom": 0, "magnetic_order": "none"}, "run_times": {"this_property": ["Our DFT code, r²SCAN single point with Bader charges (26 atoms, 98 k-points): 10 s on 16 vCPUs (AMD EPYC)."]}}